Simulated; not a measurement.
{"formula": "Ba5Sb3Cl", "space_group": "P6_3/mcm", "property": "relaxed structure and formation energy", "method": {"name": "r²SCAN+rVV10", "program": "dft"}, "notes": ["A learned potential took the relaxation's first steps, and DFT finished it. No distortion of lower symmetry was looked for, except any that an order of spins or orbitals brings, so the crystal may be unstable against one.", "The values with spin–orbit coupling rest on a further run, with no atom moved. All the others leave it out.", "The hull is built from a list of measured and predicted phases of these elements, in the same method. Most of those were relaxed by a learned potential and then loosely by DFT, which in a few left the potential's cell as it was.", "A label such as Ba1 counts that element's sites, in the structure's order.", "The formation energy is relative to bcc Ba, rhombohedral Sb and Cl₂ molecules.", "Our list of phases has no other structure of this formula, so none was compared.", "Without spin–orbit coupling, a narrow gap in r²SCAN+rVV10 of a compound of Sb, Te, Hg or Tl can be too wide as well as too narrow."], "caution": "Some of these results are doubtful; see the notes after them.", "values": {"formation_energy_eV_per_atom": -1.662, "energy_above_hull_meV_per_atom": 0, "cohesive_energy_eV_per_atom": 3.98, "band_gap_eV": 0.51, "gap_is_direct": true, "least_direct_gap_eV": 0.51, "density_g_per_cm3": 5.29, "volume_Å3_per_atom": 37.91, "magnetic_order": "none", "formation_energy_with_spin_orbit_eV_per_atom": -1.663, "band_gap_with_spin_orbit_eV": 0.47, "least_direct_gap_with_spin_orbit_eV": 0.47, "dimensions_of_bonding": 3, "is_polar": false, "nearest_neighbours_Å": {"Ba–Cl": 3.24, "Ba–Sb": 3.47}, "neighbours": {"Ba1": "6 Sb at 3.67 Å and 8 Ba (2 at 3.87 and 6 at 4.27 Å)", "Ba2": "2 Cl at 3.24 Å, 5 Sb (2 at 3.47, 1 at 3.55 and 2 at 4.10 Å) and 4 Ba at 4.27 Å", "Sb": "9 Ba at 3.47 to 4.10 Å", "Cl": "6 Ba at 3.24 Å [ClBa₆ octahedron]"}, "lowest_mixture_of_other_formulas": [{"formula": "Ba8Sb5Cl", "space_group": "I-4", "share_of_atoms": 0.778, "formation_energy_eV_per_atom": -1.515, "structure_is_from": "Alexandria"}, {"formula": "Ba2SbCl", "space_group": "Pnma", "share_of_atoms": 0.222, "formation_energy_eV_per_atom": -1.979, "structure_is_by_analogy": true}], "energy_above_that_mixture_meV_per_atom": -43}, "structure": {"cell": {"a": 10.088, "c": 7.743}, "sites": [["Ba", "4d", "1/3", "2/3", 0], ["Ba", "6g", 0.2572, 0, 0.25], ["Sb", "6g", 0.6091, 0, 0.25], ["Cl", "2b", 0, 0, 0]], "relaxed_in": "r²SCAN+rVV10", "before_relaxation": {"source": "a guess, made by putting other elements into another crystal's structure, and relaxing or resizing it with learned potentials", "space_group": "P6_3/mcm", "cell": {"a": 10.079, "c": 7.861}, "sites": [["Ba", "4d", "1/3", "2/3", 0], ["Ba", "6g", 0.2569, 0, 0.25], ["Sb", "6g", 0.6099, 0, 0.25], ["Cl", "2b", 0, 0, 0]]}}, "notes_on_the_results": {"notes": ["With a gap as narrow as this crystal's, r²SCAN+rVV10 can put the wrong valley lowest, as it does in Ge.", "The relaxed crystal is itself among the listed phases, one built by analogy with a form of La₅Sb₃Br.", "No moments survive from a start with parallel spins.", "The band gap is direct, at Γ."], "on_the_method": {"known_error": "On compounds with a large volume per atom in our tests, it missed measured formation enthalpies by 0.06 eV per atom and volumes by 1.7% on average. Its competing phases and elements may have used any of our builds. Put on one zero, their energies agreed within 0.13 meV per atom in nine of ten, but about one magnetic run in fifty ended in another state."}}, "run_times": {"relaxation_and_ground_state": ["The learned potential PET-MAD, first guess at the structure, which DFT may not use (18 atoms): 10 s on 4 vCPUs (AMD EPYC).", "r²SCAN+rVV10 single point, 2 runs (18 atoms): 22 s (36 k-points) and 37 s (3×3×3 k-mesh, spin-polarised) on 4 vCPUs (Intel Xeon).", "r²SCAN+rVV10 relaxation, 2 runs (18 atoms): 7 s (80 k-points, 2 steps) and 22 s (36 k-points, 5 steps) on 16 vCPUs.", "r²SCAN+rVV10 single point with band energies (18 atoms, 36 k-points, bands at 46 k-points): 18 s on 16 vCPUs (Intel Xeon).", "r²SCAN+rVV10 single point with band energies (18 atoms, 36 k-points, bands at 3 k-points): 26 s on 4 vCPUs (Intel Xeon).", "r²SCAN+rVV10+SOC single point with band energies (18 atoms, 36 k-points, bands at 10 k-points): 32 s on 16 vCPUs (Intel Xeon).", "Together these used 27 vCPU-minutes."]}}